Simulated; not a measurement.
{"formula": "La3Pd2Zn2Si4", "space_group": "Immm", "property": "relaxed structure and formation energy", "method": {"name": "r²SCAN", "program": "dft", "known_error": "On alloys and other crystals with few anions or none in our tests, it missed measured formation enthalpies by 0.05 eV per atom and volumes by 1.5% on average. Its competing phases and elements may have used any of our builds. Put on one zero, their energies agreed within 0.13 meV per atom in nine of ten, but about one magnetic run in fifty ended in another state."}, "notes": ["A learned potential took the relaxation's first steps, and DFT finished it. No distortion of lower symmetry was looked for, except any that an order of spins or orbitals brings, so the crystal may be unstable against one.", "The hull is built from a list of measured and predicted phases of these elements, in the same method. Most of those were relaxed by a learned potential and then loosely by DFT, which in a few left the potential's cell as it was.", "In our tests the cohesive energies of 22 transition metals missed by 0.4 eV per atom on average, and a compound carries its elements' errors in proportion.", "The states at the Fermi level are averaged over about 0.1 eV.", "A label such as La1 counts that element's sites, in the structure's order.", "Our list of phases has no other structure of this formula, so none was compared."], "values": {"formation_energy_eV_per_atom": -0.813, "energy_above_hull_meV_per_atom": 38, "cohesive_energy_eV_per_atom": 4.6, "band_gap_eV": 0.0, "states_at_fermi_level_per_eV_per_atom": 0.54, "unenhanced_sommerfeld_coefficient_mJ_per_K2_per_mol_of_atoms": 1.26, "density_g_per_cm3": 6.42, "volume_Å3_per_atom": 20.53, "magnetic_order": "none", "dimensions_of_bonding": 3, "is_polar": false, "nearest_neighbours_Å": {"Si–Si": 2.38, "Zn–Si": 2.43, "Pd–Si": 2.46, "La–Pd": 3.24, "La–Zn": 3.24}, "neighbours": {"La1": "4 Zn at 3.24 Å and 8 Si at 3.27 Å", "La2": "4 Pd (2 at 3.24 and 2 at 3.30 Å), 6 Si (4 at 3.27 and 2 at 3.29 Å) and 4 Zn at 3.29 Å [1 more Si at 3.74 Å]", "Pd": "4 Si (2 at 2.46 and 2 at 2.53 Å), 4 Pd at 3.04 Å and 4 La (2 at 3.24 and 2 at 3.30 Å)", "Zn": "3 Si (2 at 2.43 and 1 at 2.45 Å) and 6 La (2 at 3.24 and 4 at 3.29 Å)", "Si1": "1 Si at 2.38 Å, 2 Zn at 2.43 Å and 6 La (4 at 3.27 and 2 at 3.29 Å)", "Si2": "1 Zn at 2.45 Å, 4 Pd (2 at 2.46 and 2 at 2.53 Å) and 4 La at 3.27 Å [1 more La at 3.74 Å]"}, "lowest_mixture_of_other_formulas": [{"formula": "La2PdSi3", "space_group": "P6/mmm", "share_of_atoms": 0.727, "formation_energy_eV_per_atom": -0.984, "structure_is_by_analogy": true}, {"formula": "LaPd2Zn9", "space_group": "I4_1/amd", "share_of_atoms": 0.182, "formation_energy_eV_per_atom": -0.424, "structure_is_from": "Alexandria"}, {"formula": "LaPd2Zn3", "space_group": "P6/mmm", "share_of_atoms": 0.091, "formation_energy_eV_per_atom": -0.64, "structure_is_by_analogy": true}], "energy_above_that_mixture_meV_per_atom": 38}, "structure": {"cell": {"a": 4.218, "b": 4.379, "c": 24.452}, "sites": [["La", "2a", 0, 0, 0], ["La", "4j", 0.5, 0, 0.1491], ["Pd", "4i", 0, 0, 0.25], ["Zn", "4j", 0.5, 0, 0.4021], ["Si", "4i", 0, 0, 0.4513], ["Si", "4j", 0.5, 0, 0.302]], "relaxed_in": "r²SCAN", "before_relaxation": {"source": "a calculated one from the Open Quantum Materials Database", "space_group": "Immm", "cell": {"a": 4.228, "b": 4.336, "c": 24.672}, "sites": [["La", "2a", 0, 0, 0], ["La", "4j", 0.5, 0, 0.1483], ["Pd", "4i", 0, 0, 0.2498], ["Zn", "4j", 0.5, 0, 0.4026], ["Si", "4i", 0, 0, 0.4515], ["Si", "4j", 0.5, 0, 0.3027]]}}, "notes_on_the_results": {"notes": ["The formation energy is relative to double hcp La, fcc Pd (ferromagnetic in r²SCAN, unlike the real metal; the moments lower that metal by about 10 meV per Pd atom), hcp Zn and diamond Si.", "No lower state came from starting with parallel or opposed spins."]}, "run_times": {"relaxation_and_ground_state": ["The learned potential PET-MAD, first guess at the structure, which DFT may not use (11 atoms): 13 s on 4 vCPUs (AMD EPYC).", "r²SCAN single point, 8 runs (11 atoms): from 17 s (144 k-points, light settings) to 68 s (49 k-points, spin-polarised) on 4 vCPUs (Intel Xeon), summing to 5.3 min.", "r²SCAN single point, 5 runs (22 atoms, spin-polarised, light settings): from 22 s (72 k-points) to 57 s (100 k-points) on 16 vCPUs, summing to 3.0 min.", "r²SCAN relaxation (11 atoms, 200 k-points, 5 steps): 12 s on 16 vCPUs (AMD EPYC).", "r²SCAN single point with band energies (11 atoms, 200 k-points, bands at 171 k-points): 14 s on 16 vCPUs (Intel Xeon).", "Together these used 77 vCPU-minutes."]}}